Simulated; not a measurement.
{"formula": "Tb4Rh7Sb6", "space_group": "Im-3m", "property": "electron–phonon coupling and superconductivity", "method": {"name": "Harmonic phonons and their coupling to the electrons by linear response in r²SCAN, without spin–orbit coupling, and then the isotropic Eliashberg equations, with an assumed μ* of 0.13, the conventional value (arXiv:cond-mat/9604124), which we take at the phonons' root mean square energy", "program": "our DFT code", "known_error": "In our tests on 39 superconductors it gave 0.3 to 5.5 times the measured transition temperature, and typically 1.3 times, on 20 its λ was typically 1.5 times the value inferred from experiment, and a few metals that hardly superconduct, or don't, got transitions of up to 12 K, but no crystal in those tests has 4f moments."}, "notes": ["The mesh of phonons stands for a supercell 15 Å wide. The electrons' smearing of 0.4 eV, with which the phonons were calculated, can hide a weak charge-density wave. For the sums over the Fermi surface, the phonons and their coupling were interpolated onto a much denser mesh.", "The 4f moments of Tb, which would break the pairs and could remove any transition, are left out.", "Our own script gets the gap at 0 K, which is Δ and not 2Δ, from the isotropic transition by Mitrović's fit, the coherence length from that gap, and the penetration depth from λ and the plasma energy, as means over directions for a crystal without defects.", "The remaining notes are on the crystal's structure and ground state.", "Tb is calculated as trivalent, with its 4f electrons held in the core, so their moment and levels are left out. Its PAW file is pslibrary's, regenerated with an added f projector that was set by agreement with VASP.", "The ground state's values with spin–orbit coupling are our DFT code's without it, plus the changes that VASP finds in r²SCAN, since our DFT code can't add it with our PAW files that hold 4f electrons in the core."], "caution": "Some of these results are doubtful; see the notes after them.", "structure": {"cell": {"a": 8.75}, "sites": [["Tb", "8c", 0.25, 0.25, 0.25], ["Rh", "2a", 0, 0, 0], ["Rh", "12d", 0.25, 0, 0.5], ["Sb", "12e", 0.3184, 0, 0]], "relaxed_in": "r²SCAN", "starting_structure": "a calculated one from the Materials Project"}, "values": {"electron_phonon_coupling_lambda": 0.46, "lambda_by_the_element_that_moves": {"Tb": 0.12, "Rh": 0.22, "Sb": 0.12}, "three_lowest_branches_share_of_lambda_percent": 6, "most_strongly_coupled_share_of_the_zone_that_gives_half_of_lambda_percent": 47, "superconducting_temperature_without_4f_moments_K": 0.64, "superconducting_temperature_at_other_mu_star_without_4f_moments_K": {"0.10": 1.2, "0.16": 0.29}, "superconducting_temperature_anisotropic_without_4f_moments_K": 0.74, "superconducting_temperature_by_mcmillans_formula_without_4f_moments_K": 0.72, "superconducting_temperature_by_allen_and_dynes_formula_without_4f_moments_K": 0.73, "superconducting_gap_without_4f_moments_meV": 0.097, "london_penetration_depth_without_4f_moments_nm": 93, "coherence_length_without_4f_moments_nm": 480, "sommerfeld_coefficient_with_phonon_enhancement_mJ_per_K2_per_mol_of_formula_units": 27, "states_of_both_spins_at_fermi_level_per_eV_per_atom": 0.47, "plasma_energy_eV": 2.6, "root_mean_square_fermi_speed_1e6_m_per_s": 0.33, "coupling_weighted_logarithmic_mean_phonon_energy_meV": 12, "coupling_weighted_root_mean_square_phonon_energy_meV": 14, "lambda_times_mean_square_phonon_energy_meV2": 92, "phonon_energy_below_which_half_of_lambda_lies_meV": 12, "highest_phonon_energy_meV": 28}, "ground_state": {"method": "r²SCAN", "program": "our DFT code", "energy_above_hull_meV_per_atom": 0, "magnetic_order_without_4f_moments": "none"}, "notes_on_the_results": {"notes": ["The anisotropic transition temperature is from equations that let the gap vary over the Fermi surface, and follow the density of states away from the Fermi level. At a quarter of that temperature, the middle 90% of the states at the Fermi level have gaps of 0.080 to 0.141 meV, a spread of 57% of their mean. With a transition under 1 K, that spread is unsure, and isn't among the values.", "With an eighth of the points on the mesh for the Fermi surface, λ comes out within 1%, and the transition within 0.1 K. The full mesh's density of states is within 3% of the converged one. The phonons' own mesh wasn't refined."]}, "run_times": {"this_property": ["Our DFT code, r²SCAN single point, 2 runs (17 atoms): 11 s (3×3×3 k-mesh) and 30 s (7×7×7 k-mesh) on 4 vCPUs (Intel Xeon).", "Our DFT code, r²SCAN relaxation (17 atoms, 5×5×5 k-mesh, 2 steps): 8 s on 16 vCPUs (Intel Xeon).", "Our DFT code, r²SCAN DFPT electron–phonon coupling with its ground state, Boltzmann resistivity and Eliashberg equations (17 atoms, 4×4×4 k-mesh, 2×2×2 q-mesh, 12×12×12 fine k- and q-mesh): 16 min on 60 vCPUs (Intel Xeon).", "Together these used 16 vCPU-hours."]}}